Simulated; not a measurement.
{"formula": "CsCuPuCl6", "space_group": "C2", "property": "relaxed structure and formation energy", "method": {"name": "r²SCAN+rVV10", "program": "dft", "known_error": "On compounds of Pa to Cm in our tests, with or without rVV10, it missed over 50 measured formation enthalpies by 0.07 to 0.08 eV per atom and 147 volumes by 2.2% on average."}, "notes": ["A learned potential took the relaxation's first steps, and DFT finished it. No distortion of lower symmetry was looked for, except any that an order of spins or orbitals brings, so the crystal may be unstable against one.", "The values with spin–orbit coupling rest on a further run, with no atom moved and the spins started along c. All the others leave it out. With Pa to Cm we haven't tested the coupling's effect on the formation energy against measurement, and it can differ much between functionals and between programs.", "The hull is built from a list of measured and predicted phases of these elements, in the same method. Most of those were relaxed by a learned potential and then loosely by DFT, which in a few left the potential's cell as it was.", "In our tests the cohesive energies of 22 transition metals missed by 0.4 eV per atom on average, and a compound carries its elements' errors in proportion.", "In our tests the cohesive energies of Th to Cm missed by up to 1 eV per atom.", "The density takes Pu's mass number as 244.", "The states at the Fermi level are averaged over about 0.1 eV.", "A label such as Cs1 counts that element's sites, in the structure's order.", "The formation energy is relative to bcc Cs, fcc Cu, distorted δ-Pu (not its usual form, antiferromagnetic in r²SCAN+rVV10, unlike the real metal) and Cl₂ molecules.", "Our list of phases has no other structure of this formula, so none was compared.", "r²SCAN binds monovalent Cu in halides too weakly against divalent Cu and the metal, by 0.3 to 0.5 eV for each Cu atom in our tests against measurement. So it makes the real CuCl, CuBr and CuI unstable, and halides with less Cu too stable.", "A partly filled 5f shell has several states in r²SCAN, and a calculation can end in one that is up to 0.1 eV per atom above the lowest, with another gap and another ranking of the magnetic orders. An order of the 5f electrons can distort a crystal far more here than it really does: in our tests it strained a cubic one by 3.5%.", "The moments on plutonium are the spins alone, without the orbital moment, which opposes the spin and is usually as large or larger. The real moments on plutonium, and their order, may be quite different, or they may vanish. With five 5f electrons plutonium's real moment is about 1 μB at most, and with six it is zero, so a larger spin here doesn't mean a larger real moment.", "Plutonium has no stable isotope, so this crystal is radioactive.", "Without a U, r²SCAN+rVV10 can turn an insulating oxide or halide with moments into a metal.", "r²SCAN+rVV10 can give a metal moments that are too large, or that the real one lacks, and can choose the wrong order."], "caution": "Some of these results are doubtful; see the notes after them.", "structure": {"cell": {"a": 16.392, "b": 11.837, "c": 6.427, "beta": 110.01}, "sites": [["Cs", "2a", 0, 0, 0], ["Cs", "2b", 0, 0.4843, 0.5], ["Cu", "4c", 0.2491, 0.6535, 0.23], ["Pu", "4c", 0.232, 0.8214, 0.7278], ["Cl", "4c", 0.1233, 0.7793, 0.9384], ["Cl", "4c", 0.1328, 0.9905, 0.5285], ["Cl", "4c", 0.1619, 0.6475, 0.4515], ["Cl", "4c", 0.1635, 0.1747, 0.9857], ["Cl", "4c", 0.1649, 0.2977, 0.5186], ["Cl", "4c", 0.1748, 0.4886, 0.0228]], "relaxed_in": "r²SCAN+rVV10", "before_relaxation": {"source": "a calculated one from the Alexandria database", "space_group": "P312", "cell": {"a": 6.709, "c": 7.909}, "sites": [["Cs", "1a", 0, 0, 0], ["Cu", "1d", "1/3", "2/3", 0.5], ["Pu", "1f", "2/3", "1/3", 0.5], ["Cl", "6l", 0.013, 0.3746, 0.313]]}}, "values": {"formation_energy_eV_per_atom": -1.87, "energy_above_hull_meV_per_atom": 74, "cohesive_energy_eV_per_atom": 3.7, "band_gap_eV": 0.0, "states_at_fermi_level_per_eV_per_atom": 0.72, "unenhanced_sommerfeld_coefficient_mJ_per_K2_per_mol_of_atoms": 1.69, "density_g_per_cm3": 3.7, "volume_Å3_per_atom": 32.55, "magnetic_order": "ferrimagnetic", "kind_of_order_is_decided_in_this_method": false, "net_moment_μB_per_formula_unit": 4.0, "formation_energy_with_spin_orbit_eV_per_atom": -1.872, "band_gap_with_spin_orbit_eV": 0.0, "states_at_fermi_level_with_spin_orbit_per_eV_per_atom": 0.7, "dimensions_of_bonding": 3, "is_polar": true, "nearest_neighbours_Å": {"Cu–Cl": 2.32, "Pu–Cl": 2.62, "Cs–Cl": 3.35}, "neighbours": {"Cs1": "6 Cl (2 at 3.35 and 4 at 3.41 Å) [CsCl₆ octahedron, angles 79 to 105°; 2 more Cl at 4.30 Å]", "Cs2": "6 Cl (2 at 3.38, 2 at 3.46 and 2 at 3.59 Å)", "Cu": "6 Cl at 2.32 to 2.80 Å [CuCl₆ octahedron, uneven bonds, angles 83 to 102°]", "Pu": "6 Cl at 2.62 to 2.71 Å [PuCl₆ octahedron, angles 75 to 102°]", "Cl1 and Cl2": "1 Pu at 2.62 to 2.63 Å, 1 Cu at 2.71 to 2.80 Å and 1 Cs at 3.35 to 3.41 Å", "Cl3, Cl4, Cl5 and Cl6": "1 Cu at 2.32 to 2.44 Å, 1 Pu at 2.67 to 2.71 Å and 1 Cs at 3.38 to 3.59 Å"}, "shortest_distances_of_other_pairs_Å": {"Cu–Pu": 3.72}, "lowest_mixture_of_other_formulas": [{"formula": "Cs2PuCl6", "space_group": "P-3m1", "share_of_atoms": 0.5, "formation_energy_eV_per_atom": -2.354, "structure_is_from": "the Materials Project"}, {"formula": "PuCl3", "space_group": "P6_3/m", "share_of_atoms": 0.222, "formation_energy_eV_per_atom": -2.514, "structure_is_from": "the Materials Project"}, {"formula": "Cu3Cl4", "space_group": "I-42m", "share_of_atoms": 0.194, "formation_energy_eV_per_atom": -0.725, "structure_is_from": "OQMD"}, {"formula": "CuCl2", "space_group": "C2/m", "share_of_atoms": 0.083, "formation_energy_eV_per_atom": -0.804, "structure_is_from": "the Materials Project"}], "energy_above_that_mixture_meV_per_atom": 74}, "notes_on_the_results": {"notes": ["The crystal's relaxation began in space group P312 with 9 atoms in the primitive cell, and didn't keep that symmetry.", "Through its 6 Cl, Cu shares edges with 3 Pu. Through its 6 Cl, Pu shares edges with 3 Cu. That count leaves out Cs.", "The magnetic order is undecided, since the orders that were compared may have ended in different structures or states.", "Against the structure on which the magnetic orders were first compared, the lowest one's relaxation strains the crystal by up to 4.8% and shifts atoms by up to 0.61 Å.", "Any gap is under 0.05 eV. Its Fermi level lies about 0.1 eV above a gap of about 0.5 eV, with 2 electrons between them for every 18 atoms, and about 0.1 eV below a gap of about 0.5 eV, with 2 holes between them for every 18 atoms. r²SCAN puts the filled 5f levels of plutonium too high and the empty ones too low, which can close a gap, and then makes its magnetic order unreliable."]}, "run_times": {"relaxation_and_ground_state": ["The learned potential PET-OMat, first guess at the structure, which DFT may not use (9 atoms): 13 s on 4 vCPUs (AMD EPYC).", "r²SCAN+rVV10 single point, 4 runs (9 atoms, spin-polarised): from 89 s (4×4×4 k-mesh, light settings) to 3.9 min (150 k-points) on 4 vCPUs (Intel Xeon), summing to 11 min.", "r²SCAN+rVV10 single point, 13 runs (spin-polarised): from 31 s (18 atoms, 32 k-points, light settings) to 29 min (36 atoms, 128 k-points) on 16 vCPUs (Intel Xeon), summing to 2.0 h.", "r²SCAN+rVV10 single point (36 atoms, 128 k-points, spin-polarised): 58 min on 32 vCPUs (Intel Xeon).", "r²SCAN+rVV10 relaxation, 5 runs (spin-polarised): from 2.2 min (9 atoms, 81 k-points, 6 steps) to 82 min (36 atoms, 72 k-points, 8 steps) on 16 vCPUs (Intel Xeon), summing to 3.0 h.", "r²SCAN+rVV10 relaxation, 4 runs (spin-polarised): from 12 min (18 atoms, 72 k-points, 7 steps) to 3.1 h (36 atoms, 45 k-points, 17 steps) on 32 vCPUs (Intel Xeon), summing to 4.7 h.", "r²SCAN+rVV10 relaxation, with its SCF unconverged, 2 runs (spin-polarised): 23 min (36 atoms, 45 k-points) and 42 min (18 atoms, 256 k-points, 1 step) on 16 vCPUs (Intel Xeon).", "r²SCAN+rVV10 single point, with its SCF unconverged (36 atoms, 128 k-points, spin-polarised): 66 min on 16 vCPUs (Intel Xeon).", "r²SCAN+rVV10 single point with band energies, 2 runs (18 atoms, 144 k-points, spin-polarised): 11 min (bands at 38 k-points) and 26 min (bands at 111 k-points) on 16 vCPUs.", "r²SCAN+rVV10 single point with density of states (18 atoms, 36 k-points, 288-point k-mesh for the density of states, spin-polarised): 6.5 min on 16 vCPUs (Intel Xeon).", "r²SCAN+rVV10+SOC single point with density of states (18 atoms, 36 k-points, 288-point k-mesh for the density of states): 52 min on 16 vCPUs (Intel Xeon).", "Together these used 324 vCPU-hours."]}}